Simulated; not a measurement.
{"formula": "Na2ScCl5", "space_group": "Cmcm", "property": "electric field gradients and quadrupole couplings", "method": {"name": "r²SCAN+rVV10", "program": "dft", "known_error": "In our tests on 74 crystals, 83 quadrupole couplings of various elements lay typically 10% from the measured ones, and within 25% four times in five, though small ones can be far off."}, "notes": ["The gradients are for atoms at rest. Vzz is the tensor's principal value of largest size. A coupling is the size of eQVzz/h, for the isotope's tabulated quadrupole moment Q (Stone, IAEA, INDC(NDS)-0833, 2021). A site's number counts its element's sites in the structure's order.", "The remaining notes are on the crystal's structure and ground state.", "The gap of a halide in r²SCAN+rVV10 is typically 25 to 35% too narrow, by our tests."], "values": {"sites": {"Na": {"Vzz_1e21_V_per_m2": -0.51, "asymmetry": 0.8, "isotope": "23Na", "quadrupole_coupling_size_MHz": 1.28, "highest_NQR_line_MHz": 0.706}, "Sc": {"Vzz_1e21_V_per_m2": 4.57, "asymmetry": 0.09, "isotope": "45Sc", "quadrupole_coupling_size_MHz": 24.3, "highest_NQR_line_MHz": 5.2}, "Cl1": {"Vzz_1e21_V_per_m2": 9.57, "asymmetry": 0.03, "Vzz_axis": "along a (towards a neighbouring Sc)", "isotope": "35Cl", "quadrupole_coupling_size_MHz": 18.9, "highest_NQR_line_MHz": 9.45}, "Cl2": {"Vzz_1e21_V_per_m2": 5.1, "asymmetry": 0.17, "Vzz_axis": "towards a neighbouring Sc", "isotope": "35Cl", "quadrupole_coupling_size_MHz": 10.1, "highest_NQR_line_MHz": 5.06}, "Cl3": {"Vzz_1e21_V_per_m2": 4.24, "asymmetry": 0.49, "Vzz_axis": "towards a neighbouring Sc", "isotope": "35Cl", "quadrupole_coupling_size_MHz": 8.37, "highest_NQR_line_MHz": 4.35}}}, "structure": {"cell": {"a": 5.144, "b": 13.207, "c": 12.835}, "sites": [["Na", "8f", 0, 0.1506, 0.0639], ["Sc", "4c", 0, 0.8185, 0.25], ["Cl", "4c", 0, 0.2933, 0.25], ["Cl", "8f", 0, 0.0499, 0.6207], ["Cl", "8f", 0, 0.3079, 0.6031]], "relaxed_in": "r²SCAN+rVV10", "starting_structure": "a calculated one from the Alexandria database"}, "ground_state": {"method": "r²SCAN+rVV10", "program": "dft", "energy_above_hull_meV_per_atom": 59, "magnetic_order": "none"}, "notes_on_the_results": {"notes": ["By Löwdin's projections, Cl1's p orbital along the axis of Vzz holds 1.75 electrons, and the two across it 1.91 each on average; Cl2's p orbital along the axis of Vzz holds 1.79 electrons, and the two across it 1.90 each on average; Cl3's p orbital along the axis of Vzz holds 1.82 electrons, and the two across it 1.91 each on average. These counts move charge from anions to cations, so they compare only between sites with like neighbours, and to about 0.03 electron. In our tests an imbalance of under 0.2 electron followed the gradient poorly."]}, "run_times": {"this_property": ["r²SCAN+rVV10 single point with electric field gradients (16 atoms, 80 k-points): 37 s on 4 vCPUs (Intel Xeon).", "r²SCAN+rVV10 single point (16 atoms, 80 k-points): 35 s on 4 vCPUs (Intel Xeon).", "Together these used 4.8 vCPU-minutes."]}}